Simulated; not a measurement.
{"formula": "C5H7N2O3PZn", "space_group": "P2_1/c", "property": "band gap", "method": {"name": "HSE06, without phonons or spin–orbit coupling, but for the values that name the coupling", "program": "dft", "known_error": "In our tests on crystals other than halides to which it gave 4 to 6 eV, HSE06 missed 14 measured band gaps by 0.4 eV on average, nearly always too narrow, and 28 edges of absorption by as much, either way."}, "notes": ["Coordinates of k are in the reciprocal axes of the conventional cell."], "values": {"band_gap_eV": 4.03, "gap_type": "indirect, but nearly direct", "valence_top_at": "Γ", "conduction_bottom_at": "zone-boundary point k = (0.5, 0, 0)", "least_direct_gap_eV": 4.05, "least_direct_gap_at": "Γ", "band_gap_with_spin_orbit_eV": 4.03}, "structure": {"cell": {"a": 11.097, "b": 6.963, "c": 10.226, "beta": 111.78}, "sites": [["Zn", "4e", 0.1277, 0.0329, 0.2071], ["C", "4e", 0.2458, 0.6637, 0.1599], ["C", "4e", 0.3467, 0.5266, 0.1944], ["C", "4e", 0.3643, 0.6629, 0.862], ["C", "4e", 0.4562, 0.5512, 0.3127], ["C", "4e", 0.4658, 0.7096, 0.4006], ["P", "4e", 0.1494, 0.122, 0.9083], ["O", "4e", 0.0378, 0.0372, 0.7848], ["O", "4e", 0.1099, 0.165, 0.0342], ["O", "4e", 0.208, 0.199, 0.3688], ["N", "4e", 0.1412, 0.6459, 0.0405], ["N", "4e", 0.2567, 0.6817, 0.744], ["H", "4e", 0.0582, 0.7216, 0.0232], ["H", "4e", 0.1307, 0.5203, -0.012], ["H", "4e", 0.2498, -0.0146, 0.953], ["H", "4e", 0.3343, 0.096, 0.6257], ["H", "4e", 0.3655, 0.537, 0.9247], ["H", "4e", 0.4498, 0.2323, 0.0043], ["H", "4e", 0.4661, 0.5534, 0.6613]], "relaxed_in": "r²SCAN+rVV10", "starting_structure": "a measured one from the Crystallography Open Database"}, "ground_state": {"method": "r²SCAN+rVV10", "program": "dft", "energy_above_hull_meV_per_atom": 146, "band_gap_eV": 3.22, "magnetic_order": "none"}, "notes_on_the_results": {"notes": ["Spin–orbit coupling doesn't change the gap in r²SCAN on this structure, and so is taken not to change HSE06's.", "The remaining notes are on the crystal's structure and ground state.", "Its volume ends 6% smaller than in the measured structure from which it began. The calculation leaves out thermal and zero-point expansion."]}, "run_times": {"this_property": ["HSE06 single point with band energies (76 atoms, 12 k-points, bands at 6 k-points): 42 s on 32 vCPUs (AMD EPYC).", "r²SCAN single point, 2 runs (76 atoms): 9 s (18 k-points) and 19 s (60 k-points) on 16 vCPUs (AMD EPYC).", "r²SCAN single point with band energies, 2 runs (76 atoms, 18 k-points): 20 s (bands at 21 k-points) and 38 s (bands at 59 k-points) on 16 vCPUs (AMD EPYC).", "r²SCAN+SOC single point with band energies (76 atoms, 18 k-points, with a search for the band edges over many further k-points): 44 s on 16 vCPUs (AMD EPYC).", "Together these used 57 vCPU-minutes.", "Of these, the runs added for a study of the band edges with spin–orbit coupling (methods run: r²SCAN, r²SCAN+SOC) used 35 vCPU-minutes.", "A calculation may also rest on runs that weren't added for it."]}}